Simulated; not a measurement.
{"formula": "BaNb4O6", "space_group": "P4/mmm", "property": "electric field gradients and quadrupole couplings", "method": {"name": "r²SCAN", "program": "dft", "known_error": "In our tests on 74 crystals, 83 quadrupole couplings of various elements lay typically 10% from the measured ones, and within 25% four times in five, though small ones can be far off."}, "notes": ["The gradients are for atoms at rest. Vzz is the tensor's principal value of largest size. A coupling is the size of eQVzz/h, for the isotope's tabulated quadrupole moment Q (Stone, IAEA, INDC(NDS)-0833, 2021). A site's number counts its element's sites in the structure's order."], "caution": "Some of these results are doubtful; see the notes after them.", "structure": {"cell": {"a": 4.192, "c": 8.215}, "sites": [["Ba", "1a", 0, 0, 0], ["Nb", "2e", 0, 0.5, 0.5], ["Nb", "2h", 0.5, 0.5, 0.2536], ["O", "1b", 0, 0, 0.5], ["O", "1c", 0.5, 0.5, 0], ["O", "4i", 0, 0.5, 0.243]], "relaxed_in": "r²SCAN", "starting_structure": "a calculated one from the Materials Project"}, "values": {"sites": {"Ba": {"Vzz_1e21_V_per_m2": 0.49, "asymmetry": 0.0, "isotope": "137Ba", "quadrupole_coupling_size_MHz": 2.81, "highest_NQR_line_MHz": 1.41}, "Nb1": {"Vzz_1e21_V_per_m2": -14.6, "asymmetry": 0.42, "Vzz_axis": "at right angles to c", "isotope": "93Nb", "quadrupole_coupling_size_MHz": 113, "highest_NQR_line_MHz": 18.6}, "Nb2": {"Vzz_1e21_V_per_m2": -10.8, "asymmetry": 0.0, "Vzz_axis": "along c (towards a neighbouring O)", "isotope": "93Nb", "quadrupole_coupling_size_MHz": 83.2, "highest_NQR_line_MHz": 13.9}, "O1": {"Vzz_1e21_V_per_m2": -1.85, "asymmetry": 0.0, "isotope": "17O", "quadrupole_coupling_size_MHz": 1.14, "highest_NQR_line_MHz": 0.343}, "O2": {"Vzz_1e21_V_per_m2": 3.74, "asymmetry": 0.0, "isotope": "17O", "quadrupole_coupling_size_MHz": 2.31, "highest_NQR_line_MHz": 0.694}, "O3": {"Vzz_1e21_V_per_m2": 1.15, "asymmetry": 0.27, "isotope": "17O", "quadrupole_coupling_size_MHz": 0.712, "highest_NQR_line_MHz": 0.211}}}, "ground_state": {"method": "r²SCAN", "program": "dft", "energy_above_hull_meV_per_atom": 0, "magnetic_order": "none"}, "notes_on_the_results": {"notes": ["By Löwdin's projections, Nb1's d orbitals hold 3.89 electrons, and dxy + dx²−y² − (dxz + dyz)/2 − dz² is −0.95, with z along the axis of Vzz; Nb2's d orbitals hold 3.57 electrons, and dxy + dx²−y² − (dxz + dyz)/2 − dz² is −0.55, with z along the axis of Vzz. These counts move charge from anions to cations, so they compare only between sites with like neighbours, and to about 0.03 electron. A positive imbalance makes Vzz more positive, but uneven p orbitals, which aren't counted, often outweigh it.", "At Ba, O1, O2 and O3, a coarser mesh of k-points may change the gradient by up to a quarter, or by 0.04 × 10²¹ V/m² where it is small."]}, "run_times": {"this_property": ["r²SCAN single point with electric field gradients (11 atoms, 1,280 k-points): 6 s on 16 vCPUs (AMD EPYC).", "r²SCAN single point with electric field gradients (11 atoms, 576 k-points): 9 s on 4 vCPUs (AMD EPYC).", "r²SCAN single point (11 atoms, 576 k-points): 10 s on 4 vCPUs (AMD EPYC).", "Together these used 2.9 vCPU-minutes."]}}